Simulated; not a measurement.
{"step": "MoO2Br2* + Si* → MoO2Br* + SiBr*", "covered_by": "Si*, 24 in the cell, or 17.7 a nm²", "face": "Mo₃Si(110)", "about": "Part of a network of reactions for the thermal atomic layer deposition of Mo3Si on itself. The slab was cut from the crystal at rev-vdW-DF2's lattice (a = 4.891 Å), and is 6.7 Å thick, with its lowest 44% of atoms held and Si outermost. In rev-vdW-DF2 it had the lowest surface energy of 15 endings of 5 low-index faces that aren't polar, each in its smallest cell, at chemical potentials midway between those of the film's equilibria with its two neighbouring solids. In rev-vdW-DF2's tests of this slab with Cl, CO and an adatom, a finer k-mesh than the energies' moved an energy of adsorption by up to 0.008 eV (0.5%), a wider cell (where the site was the same) by 0.005 eV (0.3%), and more held layers by 0.05 eV (3.1%), where the percentages are of those energies' mean size.", "method": "Plane-wave PAW DFT in our DFT code. rev-vdW-DF2 made the structures and vibrations, from starts that learned potentials proposed, and r²SCAN+rVV10, optB88-vdW and RPBE are single points on those structures. optB88-vdW is close kin to rev-vdW-DF2, so their agreement shows little. RPBE has no dispersion, so it binds large fragments too weakly, to the slab and to each other. A star marks what is adsorbed. Energies are electronic, with no zero-point energy unless they say so. PET-MAD ran with D3 dispersion. The slab is Mo48Si24, with its lowest 32 atoms held, in a cell of 1.35 nm² by 25 Å, with a dipole correction. Its k-mesh is 2×2 shifted for structures and 3×3 shifted for energies, which are extrapolated from a Gaussian smearing of 0.2 eV. Each energy had a search for lower electronic states. rev-vdW-DF2's also tested for a magnet, and the other methods have spin only where it found one. In a bond or a structure the slab's atoms are marked (s) and the layer's (l), and z is from the slab's highest atom under the layer alone. Atoms count as bonded within 1.22 times the sum of their covalent radii plus 0.1 Å, and hollows of different stacking aren't told apart. Wavenumbers are with the slab held still, so by the reduced mass the stretch of a bond to one of its atoms is too low, by up to about half where that atom is much the lighter. The layer is held still too, so the stretch of a heavy atom's bond to one of its light atoms can be several times too low. The layer serves as the surface. Its atoms stay near their places in the lowest arrangement found in which all touch the slab, and none of the slab's moves by over about 1.8 Å. Each energy is taken against that layer alone. Whatever the equation names is added to the whole layer. Whether such a layer would form, or last at a process's temperature, isn't tested here. Each reactant and product is at its lowest found, in a cell of its own with the whole layer.", "the_layer_alone_in_rev-vdW-DF2": {"copies_by_their_bonds": {"Si to 1 Si": 7, "Si to 3 Mo and 2 Si": 5, "Si to 2 Mo and 2 Si": 4, "Si to 1 Mo": 3, "Si to 2 Mo and 1 Si": 2, "Si to 3 Mo and 1 Si": 2, "Si to 3 Mo and 3 Si": 1}, "contacts_of_bonding_length_between_copies": {"Si–Si": 40}}, "search": "The learned potential PET-MAD began 18 scans and 40 guesses with the bonds half made, and refined the lowest. DFT tried 2 of its lowest paths, and a lower one may exist. Moves between sites are taken to be faster than the step.", "known_errors": ["Against 15 barriers of small molecules on Ru, Rh, Ir and NiAl, derived from measurements (three are those of functionals that match molecular beams, one of them RPBE), the mean absolute error was 0.41 eV (46% of the mean size) in rev-vdW-DF2, 0.50 (55%) in r²SCAN+rVV10, 0.35 (39%) in optB88-vdW and 0.16 (18%) in RPBE. On average rev-vdW-DF2 put the 7 from the gas 0.56 eV (77%) too low, the 5 splittings on the surface 0.29 eV (31%) too low and the 3 recombinations 0.28 eV (22%) too high. In rev-vdW-DF2, 29 differences between them of over 0.2 eV (0.87 on average) were 58% off, and 86% had the right sign. So rev-vdW-DF2 missed our pass mark (0.2 eV and 25%, with differences under 50% off and 85% right in sign). RPBE met it. Trends between faces are barely tested. No measured case had a halogen, a precursor or a large ligand, or was on Mo or a silicide.", "In all 26 whole reactions that were checked against tabulated enthalpies (of metal halides, carbonyls and RuO₄), all four methods put the way from the gaseous precursor to the film too far uphill, by a mean 1.6 to 1.9 eV a molecule (47% to 57% of the mean size). Their spread doesn't show this error, and how it's shared among the steps is unknown.", "That check is of clean faces. Among spectators only two values were checked, water's binding among O on Ru and CO's barrier to burning among O on Rh (with 0.44 of a layer, against the measured 0.5), and the mean absolute error was 0.18 eV (20% of the mean size) in rev-vdW-DF2, 0.33 (37%) in r²SCAN+rVV10, 0.18 (21%) in optB88-vdW and 0.27 (30%) in RPBE. These are too few for a pass.", "A lower arrangement may exist. A fragment that is no step's reactant has seldom had such a start.", "Of 161 random states and tops on covered faces, a search twice as long from another seed found one lower by over 0.1 eV for 29 (18%), by 1.12 eV at most, and only a higher one for 25. It found one for 1 of the 2 that had none.", "In 14 random cases with no spin in the narrower cells, VASP's r²SCAN+rVV10 gave the saddles' heights over their two ends within 0.008 eV of this program's on average (1.0% of their mean size), and 0.04 eV at worst."], "outcome": "The top is a saddle that was converged on DFT's forces, with a negative curvature along its mode. DFT relaxations from its two sides gave the structures before and after it. Those could stop at 0.05 eV/Å, so either may be a shelf and no true minimum.", "top_above_the_reactants_eV": {"covered": {"rev-vdW-DF2": 0.28, "r²SCAN+rVV10": 0.35, "optB88-vdW": 0.21, "RPBE": 0.88, "range": "0.67 eV, 156% of their mean size (0.14 eV without RPBE)"}, "clean": {"rev-vdW-DF2": 1.0, "r²SCAN+rVV10": 0.94, "optB88-vdW": 1.01, "RPBE": 0.76}}, "top_above_the_products_eV": {"covered": {"rev-vdW-DF2": 0.87, "r²SCAN+rVV10": 1.16, "optB88-vdW": 0.8, "RPBE": 1.42, "range": "0.62 eV, 58% of their mean size (0.36 eV without RPBE)"}, "clean": {"rev-vdW-DF2": 0.68, "r²SCAN+rVV10": 0.65, "optB88-vdW": 0.75, "RPBE": 1.04}}, "reaction_energy_eV": {"covered": {"rev-vdW-DF2": -0.59, "r²SCAN+rVV10": -0.81, "optB88-vdW": -0.59, "RPBE": -0.55, "range": "0.26 eV, 41% of their mean size (0.22 eV without RPBE)", "signs": "agree"}, "clean": {"rev-vdW-DF2": 0.32, "r²SCAN+rVV10": 0.29, "optB88-vdW": 0.26, "RPBE": -0.28}}, "rise_of_the_top_from_the_clean_face_eV": {"rev-vdW-DF2": 0.87, "r²SCAN+rVV10": 0.83, "optB88-vdW": 0.56, "RPBE": 1.03, "range": "0.47 eV, 57% of their mean size (0.31 eV without RPBE)", "signs": "agree"}, "rates": {"about": "By transition-state theory, at kT/h over the highest in free energy of the top and the two sides, with no tunnelling, diffusion or count of equivalent paths. Where two fragments meet, a constant is per site, and is to be multiplied by both coverages. The adsorbate's atoms vibrate harmonically on a rigid slab, with imaginary modes and those under 50 cm⁻¹ raised to that, which understates the entropy of what is loosely bound. They leave out the layer's own vibrations and the entropy of its arrangements.", "°C": [200, 300, 400], "forward": {"rev-vdW-DF2_zero_point_change_to_the_top_eV": -0.01, "rev-vdW-DF2_prefactor_over_the_top_at_300_°C_per_s": "1.7e+12", "log10_rate_constant_per_s": {"rev-vdW-DF2": [9.3, 9.8, 10.2], "r²SCAN+rVV10": [8.6, 9.3, 9.7], "optB88-vdW": [10.1, 10.5, 10.8], "RPBE": [3.0, 4.6, 5.8], "range": [7.1, 5.9, 5.0], "range_without_RPBE": [1.5, 1.2, 1.1]}}, "backward": {"rev-vdW-DF2_zero_point_change_to_the_top_eV": -0.02, "rev-vdW-DF2_prefactor_over_the_top_at_300_°C_per_s": "1.6e+12", "log10_rate_constant_per_s": {"rev-vdW-DF2": [3.1, 4.7, 5.8], "r²SCAN+rVV10": [0.0, 2.2, 3.7], "optB88-vdW": [3.8, 5.3, 6.3], "RPBE": [-2.8, -0.2, 1.7], "range": [6.6, 5.5, 4.6], "range_without_RPBE": [3.8, 3.1, 2.6]}}}, "in_rev-vdW-DF2": {"apart": {"MoO2Br2*": "Mo to 4 Si; Br to 1 Si; O to 1 Si (×2)", "Si*": "Si to 3 Si", "MoO2Br*": "Mo to 5 Si; O to 2 Si; O to 1 Si", "SiBr*": "Si to 3 Si"}, "along_the_path": {"before": {"eV_against_the_top_on_the_structures_mesh": -0.43, "parting_Mo1–Br3_Å": 2.55, "forming_Br3–Si6_Å": 3.58, "bonded": "Mo to 1 Mo and 4 Si; Br to 1 Si; O to 2 Si (×2); Si to 3 Si"}, "top": {"eV_against_the_top_on_the_structures_mesh": 0.0, "parting_Mo1–Br3_Å": 3.34, "forming_Br3–Si6_Å": 2.47, "bonded": "Mo to 1 Mo and 5 Si; O to 2 Si (×2); Si to 3 Si"}, "after": {"eV_against_the_top_on_the_structures_mesh": -0.46, "parting_Mo1–Br3_Å": 5.2, "forming_Br3–Si6_Å": 2.26, "bonded": "Mo to 1 Mo and 5 Si; O to 2 Si (×2); Si to 3 Si"}}, "at_the_top": {"bonds_to_the_slab_Å": {"Mo1–Si(l)": [2.38, 2.51, 2.54, 2.95, 3.15], "Mo1–Mo(s)": [3.23], "O4–Si(l)": [1.71, 1.75], "O5–Si(l)": [1.76], "O5–Si(s)": [1.84], "Si6–Si(l)": [2.44, 2.5, 2.78]}, "own_bonds_Å": {"Mo1–Br2": 2.55, "Mo1–O4": 2.31, "Mo1–O5": 2.13, "Br3–Si6": 2.47}, "bader_charge_e": -2.78, "bader_charges_e": {"Mo1": 0.87, "Br2": -0.46, "Br3": -0.54, "O4": -1.57, "O5": -1.53, "Si6": 0.46}, "work_function_eV": {"the_layer_alone": 4.65, "with_it": 4.89}, "moment_of_the_cell_μB": 0.93, "wavenumbers_cm-1": "33i 47 52 82 88 110 168 201 210 216 227 242 268 363 388 441 509 662", "structure_Å": "Mo1 0.00 0.00 2.61; Br2 -1.39 0.20 4.74; Br3 1.39 2.42 4.45; O4 -0.32 -2.27 2.89; O5 1.69 -1.11 1.94; Si6 -0.54 3.85 3.88; Mo(s) -0.29 0.02 -0.60; Si(l) -1.39 2.11 2.39; Si(l) 0.92 -2.68 1.79; Si(l) -2.06 -2.38 2.65; Si(l) -2.04 -0.30 1.43; Si(l) 0.93 1.64 0.95; Si(s) 2.02 -0.98 0.13; Si(l) -3.08 4.83 3.30; Si(l) 0.86 5.10 2.24"}}, "notes": ["The equation's Si* is a further atom on the whole layer, which is often bound more weakly than the layer's own, and its coverage isn't the layer's. Handing the same piece to the layer's own atoms is another step, the plain splitting."], "doubts": ["Some of these results are doubtful; see the notes after them."], "notes_on_the_results": {"doubts": ["MoO2Br2* moves distant atoms of the slab or the layer by up to 0.76 Å, so its energy may include a change of the face itself.", "In rev-vdW-DF2 1 of 4 starts of MoO2Br2* didn't stay as they were. The lowest of those moved an atom of the surface by 1.8 Å, 0.69 eV below the given state, which may be short-lived.", "On PET-MAD 17 of 112 starts of MoO2Br2* on the clean face broke up, so it may split as it lands. Its state is only the lowest that stayed whole.", "Si* moves distant atoms of the slab or the layer by up to 0.57 Å, so its energy may include a change of the face itself.", "MoO2Br* moves an atom of the slab or the layer by 1.11 Å, so it doesn't simply lie on the face as that was cut.", "SiBr* moves an atom of the slab or the layer by 1.34 Å, so it doesn't simply lie on the face as that was cut.", "The top moves an atom of the slab or the layer by 1.73 Å, so it doesn't simply lie on the face as that was cut."]}, "run_times": ["a search for a fragment's layers with the learned potential PET-MAD (104 atoms): 2,033 s on 16 vCPUs (AMD EPYC).", "anneals by molecular dynamics, and relaxations with a learned potential, and not DFT (96 atoms): 96 s on one shared H100.", "relaxations with a learned potential, and not DFT (96 atoms): 3 s on one shared H100.", "rev-vdW-DF2 relaxation of a slab in our DFT code, 5 runs (96 atoms): 105 to 278 s each on 16 vCPUs (AMD EPYC).", "rev-vdW-DF2 single point on a slab in our DFT code, with a search for lower electronic states, 3 runs (96 atoms): 51 to 782 s each on 16 vCPUs (AMD EPYC, Intel Xeon).", "a search for a fragment's poses with the learned potential PET-MAD (101 atoms): 1,720 s on 16 vCPUs (Intel Xeon).", "a search for a step's saddles with the learned potential PET-MAD, 2 runs (102 atoms): 1,239 to 2,799 s each on 16 vCPUs (AMD EPYC, Intel Xeon).", "rev-vdW-DF2 search for a saddle and its ends in our DFT code, with the learned potential PET-MAD choosing the steps (102 atoms): 6,482 s on 16 vCPUs (Intel Xeon).", "r²SCAN+rVV10 single point on a slab in our DFT code, with a search for lower electronic states (96 atoms): 280 s on 16 vCPUs (AMD EPYC).", "optB88-vdW single point on a slab in our DFT code, with a search for lower electronic states (96 atoms): 88 s on 16 vCPUs (AMD EPYC).", "RPBE single point on a slab in our DFT code, with a search for lower electronic states (96 atoms): 63 s on 16 vCPUs (Intel Xeon).", "rev-vdW-DF2 single point on a slab in our DFT code, with a search for lower electronic states (102 atoms): 197 s on 32 vCPUs (AMD EPYC).", "r²SCAN+rVV10 single point on a slab in our DFT code, with a search for lower electronic states (102 atoms): 284 s on 32 vCPUs (AMD EPYC).", "optB88-vdW single point on a slab in our DFT code, with a search for lower electronic states (102 atoms): 194 s on 32 vCPUs (AMD EPYC).", "RPBE single point on a slab in our DFT code, with a search for lower electronic states (102 atoms): 454 s on 32 vCPUs (Intel Xeon).", "rev-vdW-DF2 force constants of an adsorbate by finite differences in our DFT code (102 atoms): 1,728 s on 16 vCPUs (Intel Xeon)."]}